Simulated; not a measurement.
{"molecule": "RuMeCl", "what": "The cross section and rate for the ionisation of chloro(methyl)ruthenium by electrons, with its polarisability, in the gas", "formula": "CH3ClRu", "ligands": {"Me": "methyl"}, "about": "Each species is calculated as one molecule in vacuum, in its lowest form found. Molecules are chosen to fill series, and some have never been made.", "series": ["The ions of MMeCl, in the gas", "The ions of RuClX, in the gas", "The ions of RuMeX, in the gas", "The ions of RuMe₂₋ₙClₙ, in the gas", "The ions of RuMeClₙ, in the gas"], "method": {"structure": "The lowest form found of the neutral, a quintet, from starts that the learned potential OrbMol-v2 proposed. It was relaxed in ωB97X-D3(BJ), in PySCF.", "cross_section": "The binary-encounter-Bethe (BEB) model of Kim and Rudd (Phys. Rev. A 50, 3954), a formula with no fitted constant, on the binding and kinetic energies of Hartree–Fock orbitals from PySCF 2.15.1. Those are in def2-TZVP. The level with the largest share (95%) of the orbital that ωB97X-D3(BJ)'s ion lacks is moved to ωB97M-V's vertical ionisation energy, as is any that lies above that, and the others keep Hartree–Fock's energies, which are often too deep. The rates depend strongly on those levels, so they're rougher than the peak. It's the total over all the ions that a collision gives, but leaves out excitation followed by autoionisation. Orbitals of like energies are listed together. Atoms beyond Ne have that basis uncontracted, and SBKJC core potentials, after Huo and Kim (Chem. Phys. Lett. 319, 576). Ionisation from those cores is left out.", "on_G₀W₀'s_levels": "The same sum, on ωB97X-D3(BJ)'s orbitals in that basis, with their binding energies from PySCF's G₀W₀ (density-fitted, by analytic continuation), and with no level moved. Each estimates a band of the photoelectron spectrum, without spin–orbit coupling, though beyond about 20 eV a real band often breaks up into satellites. Levels that DFT puts deeper than 40 eV only keep DFT's energies, and are marked so. A level's make-up is Löwdin's, in the free atoms' orbitals. Each spin has levels of its own, which only roughly stand for the ion's multiplets.", "dipole_and_polarisability": "ωB97M-V without its VV10 term, in PySCF, with all electrons in x2c-TZVPPall and diffuse functions. The polarisability is the electronic part alone, from the dipole in small static fields."}, "checks_against_measurements": ["On 1 measured peak cross section of a transition metal's compound, BEB on Hartree–Fock's levels is off by 0.30 Å² (2.0%), but that is too few to judge. BEB on G₀W₀'s levels is off by 9.7%.", "The rates, and the cross sections away from the peak, aren't checked.", "On 23 measured first photoelectron bands of transition metals' compounds (mostly closed shells), G₀W₀ is off by a mean of 0.25 eV (2.6%) and at most 0.7 eV, which passes the limit of 5% that was set beforehand. Their deeper levels aren't checked.", "On 16 measured polarisabilities (of hydrides, halides, three metallocenes and OsO4), ωB97M-V is off by a mean of 0.31 Å³ (3.6%), which passes the limit of 6% that was set beforehand, as do its trends. It had no case like this one, so this counts as unchecked."], "doubts": ["Some of these results are doubtful; see the notes after them."], "vertical_ionisation_energy_eV": {"ωB97M-V": 9.08, "PBE0-D3(BJ)": 9.05, "r²SCAN-D4": 8.92, "B2GP-PLYP-D3(BJ)": 9.25, "CCSD(T)": 9.24}, "Hartree–Fock_orbitals_[binding_eV,kinetic_eV,electrons]": [[9.6, 29.5, 1, "moved to the ionisation energy"], [10.8, 32.7, 1], [11.5, 30.2, 2], [11.7, 33.1, 2], [11.8, 22.9, 1], [12.0, 56.7, 1], [13.6, 28.0, 1], [14.2, 42.4, 1], [14.3, 35.7, 1], [14.6, 63.0, 1], [14.8, 25.2, 2], [15.6, 69.9, 1], [16.3, 55.6, 1], [16.7, 55.9, 2], [24.9, 33.3, 2], [28.2, 15.4, 2], [58.0, 60.8, 3], [65.9, 60.2, 3], [86.2, 37.6, 1], [92.7, 37.2, 1], [304.6, 435.9, 2]], "BEB_cross_section_Å²": {"10 eV": 0.0808, "12 eV": 0.414, "15 eV": 1.73, "20 eV": 4.34, "30 eV": 7.75, "50 eV": 10.4, "70 eV": 11.0, "100 eV": 10.7, "200 eV": 8.5, "500 eV": 5.03, "1000 eV": 3.06}, "its_peak": {"eV": 73, "Å²": 11.0}, "BEB_rate_coefficient_for_Maxwellian_electrons_m³_per_s": {"kT = 2 eV": {"value": 2.8e-16, "with_the_methods'_highest_and_lowest_ionisation_energies": [2.7e-16, 3e-16]}, "kT = 3 eV": {"value": 2.3e-15, "with_the_methods'_highest_and_lowest_ionisation_energies": [2.3e-15, 2.4e-15]}, "kT = 5 eV": {"value": 1.5e-14, "with_the_methods'_highest_and_lowest_ionisation_energies": [1.5e-14, 1.6e-14]}, "kT = 10 eV": {"value": 7.9e-14, "with_the_methods'_highest_and_lowest_ionisation_energies": [7.8e-14, 7.9e-14]}}, "on_G₀W₀'s_levels": {"G₀W₀_levels_[binding_eV,kinetic_eV,electrons,make-up]": [[9.1, 34.6, 1, "46% C 2p, 24% Ru 5s"], [9.5, 66.2, 1, "97% Ru 4d"], [10.1, 34.2, 1, "43% C 2p, 39% Cl 3p"], [10.4, 43.5, 2, "62% Cl 3p, 32% Ru 4d"], [10.9, 31.3, 1, "68% Cl 3p"], [11.2, 25.0, 2, "86% Cl 3p"], [11.4, 68.4, 1, "99% Ru 4d"], [12.2, 66.5, 1, "90% Ru 4d"], [12.7, 45.6, 2, "50% Ru 4d, 29% Cl 3p"], [12.8, 32.0, 1, "56% Cl 3p, 23% Ru 4d"], [13.9, 42.9, 1, "45% Ru 4d, 24% Cl 3p"], [14.1, 25.9, 2, "57% C 2p, 36% H 1s"], [14.5, 35.1, 2, "40% C 2p, 29% Ru 4d"], [22.0, 34.3, 2, "52% C 2s, 41% H 1s"], [23.9, 15.5, 2, "92% Cl 3s"], [52.9, 60.7, 3, "99% Ru 4p", "DFT's"], [56.1, 60.6, 3, "100% Ru 4p", "DFT's"], [76.6, 37.6, 1, "98% Ru 4s", "DFT's"], [79.5, 37.6, 1, "98% Ru 4s", "DFT's"], [279.1, 435.5, 2, "99% C 1s", "DFT's"]], "BEB_cross_section_Å²": {"10 eV": 0.097, "12 eV": 0.804, "15 eV": 2.64, "20 eV": 5.71, "30 eV": 9.58, "50 eV": 12.4, "70 eV": 12.9, "100 eV": 12.4, "200 eV": 9.82, "500 eV": 5.76, "1000 eV": 3.49}, "its_peak": {"eV": 70, "Å²": 12.9}, "BEB_rate_coefficient_for_Maxwellian_electrons_m³_per_s": {"kT = 2 eV": 4.4e-16, "kT = 3 eV": 3.4e-15, "kT = 5 eV": 2.1e-14, "kT = 10 eV": 9.9e-14}, "agreement": "Its first level, at 9.06 eV, is 1% below ωB97M-V's vertical ionisation energy without its spin–orbit shift. Its peak is 18% above that on Hartree–Fock's levels, and its rate at kT = 3 eV is 45% above theirs."}, "in_ωB97M-V": {"dipole_moment_D": 2.62, "mean_polarisability_Å³": 10.3}, "atoms_in_ωB97X-D3(BJ)_Å": "Ru 0.000 0.000 0.000; C -0.422 0.956 -1.792; H -1.487 1.206 -1.863; H -0.165 0.305 -2.634; H 0.154 1.883 -1.885; Cl 0.672 -1.557 1.521", "notes_on_the_results": {"doubts": ["The triplet of RuMeCl lies too close to its quintet to be sure of its spin.", "In the reference determinant of CCSD(T), RuMeCl⁺ at the neutral's structure is a mixture of spins (⟨S²⟩ is 4.17, against 3.75 for a pure quartet), which makes CCSD(T) and B2GP-PLYP-D3(BJ) less sure."]}, "run_times": ["ωB97X-D3(BJ) relaxations of a neutral species, with its vibrations, and its single points in four functionals and with spin–orbit coupling, and its ions at that structure, its Hartree–Fock orbitals and its dipole in small fields, in PySCF (6 atoms): 1,034 s on 4 vCPUs (Intel Xeon).", "ωB97X-D3(BJ) single points of a neutral and its cation, with the neutral's Hartree–Fock orbitals and G0W0 levels, in PySCF (6 atoms): 74 s on 4 vCPUs (Intel Xeon)."]}